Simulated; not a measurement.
{"formula": "Ag3F4", "space_group": "I-42d", "property": "magnetic ordering temperature, exchange couplings and magnons", "method": {"name": "r²SCAN fit to collinear orders' energies, with a classical Monte Carlo", "program": "The DFT code and UppASD 6.0.2", "known_error": "Our tests had too few crystals with such spins to give its error."}, "notes": ["The couplings are from the energies of collinear orders, with the relaxed crystal held. 12 runs were made, in cells of up to 28 atoms. The k-meshes have 54 to 125 points.", "The Curie–Weiss temperature is much rougher than an ordering temperature, and can have the wrong sign where couplings compete.", "A coupling's neighbours are the number of such pairs that an atom of its first site has, on average.", "With the same couplings, quantum spins S would have mean-field and Curie–Weiss temperatures (S + 1)/S times as large as these classical ones.", "An element's sites are numbered as they come in the structure.", "The remaining notes are on the crystal's structure and ground state.", "r²SCAN can choose the wrong magnetic order, or give one to a crystal that really has none."], "caution": "The crystal's structure or ground state is in some doubt; see the notes after the results.", "values": {"curie_temperature_K": 21, "mean_field_temperature_K": 26, "curie_weiss_temperature_K": 26, "model_keeps_the_order": true, "magnon_bandwidth_meV": 21, "spin_wave_stiffness_meV_Å2": 68, "exchange_stiffness_pJ_per_m": 0.29, "mean_spins_with_what_they_induce_μB": {"Ag1": 1.0}, "chief_couplings": [{"pair": "Ag1–Ag1", "distance_Å": 3.98, "neighbours": 4, "J_meV": 0.68}, {"pair": "Ag1–Ag1", "distance_Å": 6.29, "neighbours": 8, "J_meV": 0.06}, {"pair": "Ag1–Ag1", "distance_Å": 6.87, "neighbours": 4, "J_meV": 0.29}, {"pair": "Ag1–Ag1", "distance_Å": 6.9, "neighbours": 4, "J_meV": 0.68}, {"pair": "Ag1–Ag1", "distance_Å": 7.93, "neighbours": 2, "J_meV": -0.18}]}, "structure": {"cell": {"a": 6.901, "c": 7.927}, "sites": [["Ag", "4a", 0, 0, 0], ["Ag", "8d", 0.4206, 0.25, 0.125], ["F", "16e", 0.0574, 0.1974, 0.2948]], "relaxed_in": "r²SCAN", "starting_structure": "a guess, made by putting other elements into another crystal's structure, and relaxing or resizing it with learned potentials"}, "ground_state": {"method": "r²SCAN", "program": "dft", "energy_above_hull_meV_per_atom": 0, "magnetic_order": "ferromagnetic"}, "notes_on_the_results": {"notes": ["They are fitted to E = −Σ J e·e over pairs of unit vectors, so a positive J favours parallel spins. There are 5 couplings, out to 7.9 Å, which take in those of longer bonds. The fit misses the energies by 0.02 meV per spin, where those energies span 4.9 meV per spin. Divalent silver is like divalent copper, for which KCuF₃ came out over four times too warm, and it has hardly been tested here.", "All of one atom's couplings add up to: Ag1 +6.69 meV.", "In the model this order is stable against every small turn, so no spiral, canting or other order lies lower.", "The magnons are from linear spin-wave theory without anisotropy. Their stiffness is the geometric mean of three principal values that run from 36 to 93 meV Å².", "The remaining notes are on the crystal's structure and ground state.", "Learned potentials relaxed some other structures of this formula and put them higher, and DFT didn't calculate them, so one may still be lower.", "Without a U, the gap in r²SCAN of a compound with moments on an open d shell can be several times too narrow."]}, "run_times": {"this_property": ["r²SCAN single point, 3 runs (spin-polarised): from 21 s (14 atoms, 5×5×5 k-mesh) to 39 s (28 atoms, 54 k-points) on 4 vCPUs (AMD EPYC), summing to 85 s.", "r²SCAN single point, 9 runs (28 atoms, spin-polarised): from 18 s to 37 s (both of those: 63 k-points) on 16 vCPUs (AMD EPYC), summing to 4.0 min.", "UppASD, classical Heisenberg Monte Carlo temperature scan with the model's ground state and spin waves (2 spins and 22 couplings per cell, supercells of some thousands of spins): 19 s on 16 vCPUs (AMD EPYC).", "Together these used 75 vCPU-minutes."]}}